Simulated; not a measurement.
{"formula": "Ce2S3", "space_group": "Pnma", "property": "orbital make-up of the electronic states", "method": {"name": "r²SCAN, with Löwdin's projections of the states", "program": "our DFT code", "known_error": "In our tests on 61 crystals, our DFT code and VASP agreed within 0.05 eV on a centre and 1 point on a share nine times in ten, but another choice of orbitals often changes a share by 10 to 60% of itself, and typically moves a centre by 0.1 eV, or by 0.3 for an early metal's d and 0.7 for a metal's p."}, "notes": ["Our DFT code projects the states on free atoms' orbitals, made orthogonal by Löwdin's method, and our own script averages over energy, so counts and shares are approximate.", "A shell's centre is the mean energy of the middle 80% of its filled states, over all its element's atoms, and its marks are the means around their 10% and 90% points. Its count includes its share of the bonds, so a formally empty shell has one too.", "Energies are from the Fermi level, and states are counted down to −12 eV, or −17 for Ce 5d and S 3p. A shell may have gaps between its marks, so its centre is a mean and needn't be a level. Weight in a distant band can pull a mark far out, and the centre too.", "Densities of states are of both spins, and are converged to about 5%, except beside narrow peaks and in dips. Those at the Fermi level are averaged over about 0.1 eV, so beside a steep edge they take in its tail.", "The rest of the states lies in shells that aren't named, such as most elements' outer s, or in no orbital, as between the atoms. Most metals' empty p shells aren't projected on, so their neighbours' counts and shares take in part of that weight.", "The d shell of Ce is wide enough to take in part of the neighbours' states, so its weight in the filled states and at the Fermi level can be too high.", "These states are calculated without spin–orbit coupling, which would split Ce 4f.", "The remaining notes are on the crystal's structure and ground state.", "One compound that might be among its lowest competing phases, Ce₁₅S₂₂ (structure by analogy, space group C2/m, with 37 atoms in its primitive cell), went uncalculated, so the energy above the hull may be too low.", "r²SCAN leaves the 4f electron of trivalent Ce at the Fermi level, which can make an insulator a metal. A partly filled 4f shell has several states in r²SCAN, and a calculation can end in one that is up to 0.1 eV per atom above the lowest.", "r²SCAN can give a metal moments that are too large, or that the real one lacks, and can choose the wrong order."], "caution": "The crystal's structure or ground state is in some doubt; see the notes after the results.", "structure": {"cell": {"a": 7.572, "b": 4.098, "c": 15.665}, "sites": [["Ce", "4c", 0.1375, 0.25, 0.2074], ["Ce", "4c", 0.2631, 0.25, 0.9577], ["S", "4c", 0.0123, 0.25, 0.392], ["S", "4c", 0.1507, 0.25, 0.7803], ["S", "4c", 0.3732, 0.25, 0.5682]], "relaxed_in": "r²SCAN", "starting_structure": "a measured one from the Crystallography Open Database"}, "values": {"filled_shells": {"Ce 5d": {"electrons_per_atom": 1.7, "centre_eV": null, "lower_mark_eV": null, "upper_mark_eV": -2.4}, "Ce 4f": {"electrons_per_atom": 1.2, "centre_eV": -0.49, "lower_mark_eV": -2.6, "upper_mark_eV": 0.0}, "S 3p": {"electrons_per_atom": 4.6, "centre_eV": -3.25, "lower_mark_eV": -4.6, "upper_mark_eV": -2.0}}, "states_at_the_fermi_level_per_eV_per_atom": null, "mean_states_per_eV_per_atom_in_ranges_from_the_fermi_level": {"−1.5 to 0 eV": 0.27, "−0.3 to 0 eV": 0.68, "0 to 0.3 eV": 0.062, "0 to 1.5 eV": 1.41}, "shares_at_the_fermi_level_percent": {"Ce 4f": 95, "Ce 5d": 3, "S 3p": 1, "the rest": 1}, "states_at_the_fermi_level_per_eV_per_atom_of_its_element": null}, "ground_state": {"method": "r²SCAN", "program": "our DFT code", "energy_above_hull_meV_per_atom": 0, "magnetic_order": "ferromagnetic", "kind_of_order_is_decided_in_this_method": false}, "notes_on_the_results": {"notes": ["Part of Ce 5d lies far down, among the s bands, which pull its lower mark down to −12.4 eV, and can pull its centre too, which comes out at −4.47 eV, so neither is given as a value.", "No value is given for the states at the Fermi level, since the states vary too steeply with energy there for an average to describe them.", "Within 1.5 eV of the Fermi level the density of states, per eV and atom and averaged over about 0.1 eV, is highest (4.86) at the upper end of that range. Unaveraged, it is under 0.002, as in a gap or a very light band, from about −1.43 to −0.53 eV.", "The remaining notes are on the crystal's structure and ground state.", "Learned potentials relaxed some other structures of this formula and put them higher, and DFT didn't calculate them, so one may still be lower.", "The magnetic order is undecided, since the lowest states are too close to rank with confidence.", "The ground state's bands, in r²SCAN, touch or overlap only slightly, and that functional can close a real gap."]}, "run_times": {"this_property": ["Our DFT code, r²SCAN single point with density of states, with its SCF unconverged, 2 runs (20 atoms, 720-point k-mesh for the density of states, spin-polarised): 4.3 min (135 k-points) and 8.9 min (364 k-points) on 16 vCPUs (AMD EPYC).", "Our DFT code, r²SCAN single point with density of states, 2 runs (20 atoms, 720-point k-mesh for the density of states, spin-polarised): 4.2 min (135 k-points) and 13 min (364 k-points) on 32 vCPUs (AMD EPYC).", "Together these used 13 vCPU-hours."]}}